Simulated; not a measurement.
{"formula": "Tl2MnBr5", "space_group": "P4/mmm", "property": "magnetic ordering temperature, exchange couplings and magnons", "method": {"name": "r²SCAN linear response, with a classical Monte Carlo", "program": "The DFT code and UppASD 6.0.2"}, "notes": ["The spins are turned slightly, with all the electrons free to relax, and the energy is mapped on E = −Σ J e·e over pairs of unit vectors, so a positive J favours parallel spins.", "The response leaves out the U with which the crystal was relaxed.", "The Curie–Weiss temperature is much rougher than an ordering temperature, and can have the wrong sign where couplings compete.", "A coupling's neighbours are the number of such pairs that an atom of its first site has, on average.", "The values leave out spin–orbit coupling.", "The remaining notes are on the crystal's structure and ground state.", "r²SCAN+U+rVV10 can choose the wrong magnetic order, or give one to a crystal that really has none."], "caution": "Some of these results are doubtful; see the notes after them.", "structure": {"cell": {"a": 7.149, "c": 5.084}, "sites": [["Tl", "2e", 0, 0.5, 0.5], ["Mn", "1a", 0, 0, 0], ["Br", "1b", 0, 0, 0.5], ["Br", "4j", 0.2507, 0.2507, 0]], "relaxed_in": "r²SCAN+U+rVV10 (U = 1.7 eV on Mn)", "starting_structure": "a calculated one, made by putting other elements into a structure from the Materials Project or the Crystallography Open Database and relaxing it with the learned potential PET-OMat"}, "values": {"curie_temperature_K": 244, "mean_field_temperature_K": 421, "curie_weiss_temperature_K": 421, "model_keeps_the_order": true, "magnon_bandwidth_meV": 124, "spin_wave_stiffness_meV_Å2": 208, "exchange_stiffness_pJ_per_m": 1.3, "mean_spins_with_what_they_induce_μB": {"Mn": 4.0}, "chief_couplings": [{"pair": "Mn–Mn", "distance_Å": 5.08, "neighbours": 2, "J_meV": 41.8}, {"pair": "Mn–Mn", "distance_Å": 7.15, "neighbours": 4, "J_meV": 9.8}, {"pair": "Mn–Mn", "distance_Å": 10.11, "neighbours": 4, "J_meV": 1.1}, {"pair": "Mn–Mn", "distance_Å": 10.17, "neighbours": 2, "J_meV": -9.5}]}, "ground_state": {"method": "r²SCAN+U+rVV10", "program": "dft", "energy_above_hull_meV_per_atom": 98, "magnetic_order": "ferromagnetic"}, "notes_on_the_results": {"notes": ["An oxide or a halide without a gap is often a false metal, whose couplings can be far from the real crystal's.", "In this calculation it is a metal.", "All of one atom's couplings add up to: Mn +109 meV. The model fades them out between 12 and 24 Å, and each sum is of the faded ones, though the chief couplings are given whole.", "In the model this order is stable against every small turn, so no spiral, canting or other order lies lower.", "The magnons are from linear spin-wave theory without anisotropy. Their stiffness is the geometric mean of three principal values that run from 98 to 300 meV Å². The higher magnons would be broadened by the electrons' spin flips.", "The response is on a k-mesh of 432 points, with a smearing of 0.1 eV.", "A metal's distant couplings converge slowly. In our test on 142 metals of up to 16 atoms, by the force theorem, a k-mesh 1.5 times as fine, with the couplings faded out by 36 Å, changed the mean-field temperature by a median 1%. It changed those stiffnesses and magnon speeds that we would give as values by a median 3%, and one in ten by over 14%, and it reversed the order's stability against small turns in 9 of the metals.", "The remaining notes are on the crystal's structure and ground state.", "The Mn ions lie on a symmetry axis and, by a rough count from the net moment, may have their d level partly filled. Uniform strains that split it led to no clearly lower state, but no run started from a Jahn–Teller distortion that alternates from ion to ion. So r²SCAN+U+rVV10 could have missed a gap that needs such a distortion, or an order of the orbitals or charges.", "The crystal comes out as a metal with its U, which suits insulators: a U favours moments, and an order of charges or orbitals that would open a gap can be missed."]}, "run_times": {"this_property": ["r²SCAN single point (8 atoms, 54 k-points, spin-polarised, light settings): 34 s on 4 vCPUs (Intel Xeon).", "r²SCAN single point with exchange couplings (8 atoms, 432 k-points, spin-polarised): 11 min on 4 vCPUs (Intel Xeon).", "UppASD, classical Heisenberg Monte Carlo temperature scan with the model's ground state and spin waves (1 spin and 114 couplings per cell, supercells of some thousands of spins): 1.9 min on 2 vCPUs (AMD EPYC).", "Together these used 49 vCPU-minutes."]}}